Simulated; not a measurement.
{"formula": "Ni2InSbO6", "space_group": "R3", "property": "electronic permittivity and Born charges", "method": {"name": "HSE06 perturbation theory, with the ions held, on the structure from r²SCAN+U (U = 2.4 eV on Ni), in its magnetic order", "program": "dft", "known_error": "In our tests of HSE06 on 15 magnetic insulators, beside four in which it gave no value or didn't finish, the electronic permittivity was typically 6% from the measured one, and no crystal's mean error was much over 10%, except in two compounds of Eu, whose values were 20 and 51% too high."}, "notes": ["The indices and the reflectance, at normal incidence, hold well below the gap and above the vibrations, and the polarisability is by Clausius and Mossotti's relation. A single permittivity is a mean over directions, and the single index and the reflectance follow from the mean electronic permittivity. The principal indices are listed lowest first, and the birefringence is their spread.", "Tensors have x along a and y in the plane of a and b, and a Born tensor is that of the atom at its site's listed position, with a row for each direction of the field. An element's sites are numbered in the structure's order.", "The structure's stability wasn't tested in HSE06.", "The values leave out spin–orbit coupling.", "The remaining notes are on the crystal's structure and ground state.", "In our tests on oxides of divalent Mn or Ni, the gap in r²SCAN with a U was mostly too narrow, by up to 1.8 eV.", "r²SCAN+U can choose the wrong magnetic order, or give one to a crystal that really has none."], "caution": "Some of these results are doubtful; see the notes after them.", "values": {"electronic_permittivity": 4.26, "refractive_index": 2.06, "principal_refractive_indices": [2.049, 2.072, 2.072], "birefringence": 0.023, "reflectance_below_the_gap": 0.121, "electronic_polarisability_Å3_per_formula_unit": 13.8, "electronic_permittivity_tensor": [[4.29, 0, 0], [0, 4.29, 0], [0, 0, 4.2]], "born_charges_e": [{"site": "Ni1", "mean": 2.01, "tensor": [[2.14, -0.03, 0], [0.03, 2.14, 0], [0, 0, 1.75]]}, {"site": "Ni2", "mean": 2.09, "tensor": [[2.01, 0.07, 0], [-0.07, 2.01, 0], [0, 0, 2.26]]}, {"site": "In", "mean": 3.57, "tensor": [[3.55, -0.3, 0], [0.3, 3.55, 0], [0, 0, 3.61]]}, {"site": "Sb", "mean": 4.77, "tensor": [[4.75, 0.32, 0], [-0.32, 4.75, 0], [0, 0, 4.79]]}, {"site": "O1", "mean": -2.06, "tensor": [[-1.91, 0.16, -0.26], [0.22, -2.19, -0.35], [-0.31, -0.36, -2.09]]}, {"site": "O2", "mean": -2.08, "tensor": [[-1.91, 0.05, 0.36], [0.02, -2.29, -0.36], [0.47, -0.45, -2.04]]}]}, "structure": {"cell": {"a": 5.228, "c": 14.066}, "sites": [["Ni", "3a", 0, 0, 0], ["Ni", "3a", 0, 0, 0.4946], ["In", "3a", 0, 0, 0.2064], ["Sb", "3a", 0, 0, 0.6972], ["O", "9b", 0.0137, 0.7162, 0.6015], ["O", "9b", 0.0254, 0.3469, 0.7625]], "relaxed_in": "r²SCAN+U (U = 2.4 eV on Ni)", "starting_structure": "a calculated one from the Materials Project"}, "ground_state": {"method": "r²SCAN+U", "program": "dft", "energy_above_hull_meV_per_atom": 3, "magnetic_order": "ferrimagnetic"}, "notes_on_the_results": {"notes": ["The field's k-mesh was a little too coarse. So HSE06's response is corrected by half of the change that PBEsol+U shows from that mesh to a converged one, since HSE06's electronic permittivity changed by about that share in our tests. Uncorrected, the mean electronic permittivity is 4.23.", "The remaining notes are on the crystal's structure and ground state.", "Its opposed Ni moments are equal, as in an antiferromagnet, and it counts as ferrimagnetic only because no symmetry relates their sites."]}, "run_times": {"this_property": ["HSE06 single point (10 atoms, 50 k-points, spin-polarised): 36 s on 16 vCPUs (AMD EPYC).", "HSE06 DFPT permittivity and Born charges with their ground state (10 atoms, 50 k-points, spin-polarised): 11 min on 16 vCPUs (AMD EPYC).", "PBEsol+U single point, 2 runs (10 atoms, spin-polarised): 9 s (98 k-points) and 18 s (7×7×7 k-mesh) on 4 vCPUs (AMD EPYC).", "PBEsol+U single point with band energies (10 atoms, 7×7×7 k-mesh, bands at 92 k-points, spin-polarised): 11 s on 16 vCPUs (Intel Xeon).", "PBEsol+U single point with band energies (10 atoms, 7×7×7 k-mesh, bands at 25 k-points, spin-polarised): 20 s on 4 vCPUs (AMD EPYC).", "PBEsol+U DFPT permittivity and Born charges with their ground state (10 atoms, 50 k-points, spin-polarised): 89 s on 4 vCPUs (AMD EPYC).", "PBEsol+U DFPT permittivity and Born charges with their ground state (10 atoms, 5×5×5 k-mesh, 6×6×6 k-mesh for the field's response in a reduced basis, spin-polarised): 2.8 min on 16 vCPUs (AMD EPYC).", "Together these used 4.1 vCPU-hours."]}}